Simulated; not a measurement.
{"formula": "C11H14N2O7S", "space_group": "P2_1", "property": "relaxed structure and formation energy", "method": {"name": "r²SCAN+rVV10", "program": "dft", "known_error": "On molecular and organic crystals with hydrogen in our tests, none with a Hubbard U, it put 14 formation energies 0.1 eV per atom below their measured enthalpies, and made volumes 5% too small, on average. Its competing phases and elements may have used any of our builds. Put on one zero, their energies agreed within 0.13 meV per atom in nine of ten, but about one magnetic run in fifty ended in another state."}, "notes": ["The hull is built from a list of measured and predicted phases of these elements, in the same method. Most of those were relaxed by a learned potential and then loosely by DFT, which in a few left the potential's cell as it was.", "The formation energy leaves out zero-point energy, which matters with so much hydrogen, and in our tests those of compounds rich in N–H bonds lay 0.06 to 0.19 eV per atom below their measured enthalpies.", "The cohesive energy is relative to free atoms, and not to free molecules.", "An organic compound can lie far above the hull and still keep, since its bonds change only over high barriers.", "The groups are judged by their atoms' distances, and leave out bonds to metals.", "A label such as C1 counts that element's sites, in the structure's order.", "The formation energy is relative to graphite, H₂ molecules, O₂ molecules, N₂ molecules and orthorhombic S₈.", "Our list of phases has no other structure of this formula, so none was compared.", "In a crystal of molecules, the gap in r²SCAN+rVV10 was typically 35 to 45% narrower than by G₀W₀ in our tests."], "structure": {"cell": {"a": 5.155, "b": 7.095, "c": 17.092, "beta": 89.32}, "sites": [["C", "2a", -0.0087, 0, 0.2379], ["C", "2a", 0.0392, 0.207, 0.2238], ["C", "2a", 0.1942, 0.8288, 0.5342], ["C", "2a", 0.2033, 0.43, 0.0501], ["C", "2a", 0.2168, 0.4501, 0.3001], ["C", "2a", 0.2762, 0.6049, 0.0962], ["C", "2a", 0.3077, 0.2551, 0.1918], ["C", "2a", 0.3426, 0.4605, 0.2187], ["C", "2a", 0.3582, 0.6815, 0.562], ["C", "2a", 0.4289, 0.0501, 0.6173], ["C", "2a", 0.4519, 0.2239, 0.387], ["H", "2a", -0.005, 0.404, 0.0522], ["H", "2a", 0.054, 0.9231, 0.1855], ["H", "2a", 0.1119, 0.7612, 0.8145], ["H", "2a", 0.1085, 0.9496, 0.2868], ["H", "2a", 0.135, 0.5863, 0.3168], ["H", "2a", 0.1314, 0.1175, 0.5442], ["H", "2a", 0.1789, 0.7275, 0.072], ["H", "2a", 0.2692, 0.4407, 0.9893], ["H", "2a", 0.3057, 0.3734, 0.709], ["H", "2a", 0.3238, 0.5381, 0.5436], ["H", "2a", 0.3183, 0.1192, 0.3654], ["H", "2a", 0.4564, 0.1636, 0.2173], ["H", "2a", 0.4863, 0.6301, 0.0935], ["H", "2a", 0.4537, 1.005, 0.78], ["O", "2a", 0.0163, 0.8127, 0.4864], ["O", "2a", 0.0246, 0.3119, 0.2973], ["O", "2a", 0.192, 0.5885, 0.1757], ["O", "2a", 0.2367, 0.0604, 0.0611], ["O", "2a", 0.2773, 0.4722, 0.7475], ["O", "2a", 0.3632, 0.7498, 0.9233], ["O", "2a", 0.458, 0.2103, 0.6433], ["N", "2a", 0.2438, 0.0057, 0.5644], ["N", "2a", 0.4133, 0.4025, 0.3599], ["S", "2a", 0.3594, 0.2302, 0.089]], "relaxed_in": "r²SCAN+rVV10", "before_relaxation": {"source": "a measured one from the Crystallography Open Database", "space_group": "P2_1", "cell": {"a": 5.275, "b": 7.129, "c": 17.425, "beta": 90.45}, "sites": [["C", "2a", 0.0029, 0, 0.2371], ["C", "2a", 0.052, 0.2045, 0.2231], ["C", "2a", 0.1939, 0.8341, 0.5351], ["C", "2a", 0.2009, 0.423, 0.0529], ["C", "2a", 0.2326, 0.447, 0.2973], ["C", "2a", 0.2777, 0.5976, 0.0972], ["C", "2a", 0.3125, 0.2505, 0.1915], ["C", "2a", 0.3517, 0.453, 0.2177], ["C", "2a", 0.3537, 0.687, 0.5621], ["C", "2a", 0.4218, 0.0491, 0.6204], ["C", "2a", 0.4628, 0.2251, 0.3866], ["H", "2a", 0.0189, 0.4056, 0.056], ["H", "2a", 0.0489, 0.9279, 0.1921], ["H", "2a", 0.0788, 0.7547, 0.8114], ["H", "2a", 0.1052, 0.9565, 0.2801], ["H", "2a", 0.1539, 0.5683, 0.3087], ["H", "2a", 0.161, 0.0946, 0.5525], ["H", "2a", 0.1981, 0.7068, 0.0742], ["H", "2a", 0.2447, 0.4378, 0.9993], ["H", "2a", 0.2711, 0.405, 0.7095], ["H", "2a", 0.3308, 0.5652, 0.5443], ["H", "2a", 0.357, 0.1284, 0.3702], ["H", "2a", 0.4377, 0.1714, 0.2179], ["H", "2a", 0.46, 0.6138, 0.0947], ["H", "2a", 0.4688, 0.9884, 0.7804], ["O", "2a", 0.0199, 0.8184, 0.4876], ["O", "2a", 0.0464, 0.3061, 0.2956], ["O", "2a", 0.2027, 0.5821, 0.1754], ["O", "2a", 0.2346, 0.0584, 0.0637], ["O", "2a", 0.2565, 0.4739, 0.7469], ["O", "2a", 0.3761, 0.7453, 0.9215], ["O", "2a", 0.4476, 0.2057, 0.6472], ["N", "2a", 0.2416, 0.0075, 0.5664], ["N", "2a", 0.4258, 0.4013, 0.3576], ["S", "2a", 0.3561, 0.2261, 0.0908]]}}, "values": {"formation_energy_eV_per_atom": -0.428, "energy_above_hull_meV_per_atom": 240, "cohesive_energy_eV_per_atom": 4.72, "band_gap_eV": 3.99, "gap_is_direct": false, "least_direct_gap_eV": 4.01, "density_g_per_cm3": 1.69, "volume_Å3_per_atom": 8.93, "magnetic_order": "none", "covalent_groups_of_non_metals_per_formula_unit": {"C11H14N2O7S": 1}, "dimensions_of_bonding": 0, "is_polar": true, "nearest_neighbours_Å": {"H–O": 0.97, "H–N": 1.04, "C–H": 1.08, "C–O": 1.23, "C–N": 1.36, "O–S": 1.44}, "neighbours": {"C1 and C6": "2 H at 1.09 to 1.10 Å (108° apart), 1 O at 1.42 to 1.43 Å and 1 C at 1.51 to 1.52 Å (O–C–C 109 to 111°)", "C2 and C8": "1 H at 1.09 to 1.10 Å, 1 O at 1.41 to 1.46 Å and 2 C at 1.51 to 1.54 Å", "C3": "1 O at 1.24 Å, 1 N at 1.38 Å and 1 C at 1.43 Å", "C4": "2 H at 1.09 Å (110° apart), 1 C at 1.52 Å and 1 S at 1.76 Å (C–C–S 110°)", "C5": "1 H at 1.09 Å, 1 O at 1.40 Å, 1 N at 1.49 Å and 1 C at 1.53 Å", "C7": "1 H at 1.10 Å, 2 C at 1.52 and 1.54 Å (C–C–C 102°) and 1 S at 1.78 Å", "C9": "1 H at 1.08 Å and 2 C at 1.35 and 1.43 Å (C–C–C 119°)", "C10": "1 O at 1.23 Å and 2 N at 1.36 and 1.38 Å", "C11": "1 H at 1.08 Å, 1 C at 1.35 Å and 1 N at 1.36 Å (C–C–N 122°)", "H1, H2, H3, H4, H5, H7, H8, H10, H11, H12, H13 and H14": "1 C at 1.08 to 1.10 Å", "H6": "1 N at 1.04 Å, facing 1 O at 1.67 Å (N–H···O 173°)", "H9": "1 O at 0.97 Å, facing 1 O at 1.79 Å (O–H···O 163°)", "O1 and O7": "1 C at 1.23 to 1.24 Å", "O2 and O3": "2 C at 1.40 to 1.46 Å (111 to 113° apart)", "O4 and O6": "1 S at 1.44 to 1.45 Å", "O5": "1 H at 0.97 Å and 1 C at 1.42 Å", "N1": "1 H at 1.04 Å and 2 C at 1.36 and 1.38 Å (C–N–C 126°)", "N2": "3 C (1 at 1.36, 1 at 1.38 and 1 at 1.49 Å)", "S": "2 O at 1.44 and 1.45 Å (118° apart) and 2 C at 1.76 and 1.78 Å"}, "lowest_mixture_of_other_formulas": [{"formula": "(NH4)2SO4", "space_group": "Pna2_1", "share_of_atoms": 0.429, "formation_energy_eV_per_atom": -0.92, "structure_is_from": "the Materials Project"}, {"formula": "C", "share_of_atoms": 0.314}, {"formula": "H2O", "space_group": "R-3", "share_of_atoms": 0.257, "formation_energy_eV_per_atom": -1.067, "structure_is_from": "the Materials Project"}], "energy_above_that_mixture_meV_per_atom": 240}, "measured": ["Measured at 295 K: a = 5.275 Å, b = 7.129 Å, c = 17.425 Å and β = 90.45° (Sun et al., Acta Crystallographica E, 2007; COD 2212124). The relaxed volume is 4.6% smaller. In the measured cell, the relaxed fractional coordinates put every atom but H within 0.13 Å of its measured place, and every H within 0.31 Å. A measured place of H is often rough, above all where it was found with X-rays, which hardly see H and put it too near the atom that it is bonded to."], "notes_on_the_results": {"notes": ["DFT reaches this structure both by itself and after a learned potential has taken the relaxation's first steps. No distortion of lower symmetry was looked for, except any that an order of spins or orbitals brings, so the crystal may be unstable against one.", "The strongest bonds, judged by their lengths, form separate C₁₁H₁₄O₇N₂S groups, and the shortest contact between those is H–O at 1.67 Å. Between atoms other than H it is O–N at 2.71 Å.", "No moments survive from a start with parallel spins.", "The band gap is indirect, from a point near k = (0.31, 0.28, −0.42) to a point near k = (0.21, 0, −0.14). At their nearest, the two edges' k-points lie 0.29 Å⁻¹ apart. The least direct gap lies at a point near k = (0.29, 0, 0.5). Here k is in the reciprocal axes of the conventional cell."]}, "run_times": {"relaxation_and_ground_state": ["The learned potential PET-MAD, first guess at the structure, which DFT may not use (70 atoms): 30 s on 4 vCPUs (Intel Xeon).", "r²SCAN+rVV10 single point, 2 runs (70 atoms, 16 k-points, spin-polarised): 21 to 23 s each on 16 vCPUs (Intel Xeon).", "r²SCAN+rVV10 relaxation, 4 runs (70 atoms): from 13 s (12 k-points, 7 steps) to 2.0 min (16 k-points, 14 steps) on 16 vCPUs, summing to 3.5 min.", "r²SCAN+rVV10 single point with band energies, 2 runs (70 atoms, 16 k-points): 37 s (bands at 50 k-points) and 50 s (bands at 37 k-points) on 16 vCPUs (Intel Xeon).", "Together these used 93 vCPU-minutes."]}}